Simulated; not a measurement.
{"formula": "Ca2GeSiN4", "space_group": "I-4", "property": "quasiparticle band gap", "method": {"name": "G₀W₀ from r²SCAN, without phonons or spin–orbit coupling, but for the values that name the coupling", "program": "dft", "known_error": "In our tests on 44 semiconductors without heavy atoms, none an oxide, G₀W₀ from r²SCAN missed the measured band gap by 0.15 eV on average, and was more often too wide."}, "notes": ["For the gap with spin–orbit coupling, each band edge is moved as the coupling moves it in r²SCAN.", "Excitons absorb light below this gap: by some tens of meV in a covalent semiconductor, by up to several tenths of an eV in an oxide, and by 1 to 4 eV where molecular ions or separate groups, such as NO₂⁻ or VO₄³⁻, hold them.", "The DFT code gives the quasiparticle levels, and our own scripts extrapolate them in plane waves and k-points and interpolate them onto a denser mesh of k-points.", "Coordinates of k are in the reciprocal axes of the conventional cell."], "caution": "Some of these results are doubtful; see the notes after them.", "structure": {"cell": {"a": 5.327, "c": 7.068}, "sites": [["Ca", "2a", 0, 0, 0], ["Ca", "2c", 0, 0.5, 0.25], ["Ge", "2b", 0, 0, 0.5], ["Si", "2d", 0, 0.5, 0.75], ["N", "8g", 0.1591, 0.2599, 0.6295]], "relaxed_in": "r²SCAN", "starting_structure": "a calculated one from the Open Quantum Materials Database"}, "values": {"band_gap_eV": 5.4, "gap_type": "direct, or nearly so", "valence_top_at": "Γ", "conduction_bottom_at": "Γ", "least_direct_gap_eV": 5.4, "numerical_error_eV": 0.06, "quasiparticle_weight_at_valence_top": 0.78, "quasiparticle_weight_at_conduction_bottom": 0.82, "gap_between_the_same_states_in_r²SCAN_eV": 4.31, "gap_between_the_same_states_with_bare_exchange_eV": 12.3, "band_gap_with_spin_orbit_eV": 5.4, "least_direct_gap_with_spin_orbit_eV": 5.4}, "ground_state": {"method": "r²SCAN", "program": "dft", "energy_above_hull_meV_per_atom": 16, "band_gap_eV": 4.31, "magnetic_order": "none"}, "notes_on_the_results": {"notes": ["Those differ slightly, which adds to the error of any difference between the runs, and can by itself fail a check.", "Other k-points, in another valley or along a flat band, lie so near an edge in energy that whether the gap is direct is too close to tell. Taken at face value, the valence band is 0.03 eV lower at the zone-boundary point k = (0, 0, 1) than at Γ.", "On 64 k-points, with the screening and the empty bands cut off at 100 eV, G₀W₀'s gap is an unconverged 5.16 eV. Extrapolating the mesh, from 27 and 64 points, changes that by −0.01 eV. Extrapolating the basis, by runs with harder PAW files and cutoffs of up to 400 eV on a coarser mesh, and by a remainder that is fitted to higher cutoffs in small cells, changes it by +0.26 eV. The numerical error is about ±0.06 eV, mostly from the basis.", "Spin–orbit coupling changes r²SCAN's gap by under 0.02 eV.", "The remaining notes are on the crystal's structure and ground state.", "The crystal lies 16 meV per atom above another structure of this formula, one from our own calculations in space group Pc."]}, "run_times": {"this_property": ["G₀W₀@r²SCAN quasiparticle energies with their ground state, 3 runs (8 atoms, 257 bands, 100 eV screening cutoff): from 7 s (4 k-points) to 37 s (4×4×4 k-mesh) on 4 vCPUs (Intel Xeon), summing to 57 s.", "G₀W₀@r²SCAN quasiparticle energies with their ground state, 2 runs (8 atoms, 4 k-points): 49 s (512 bands, 165 eV screening cutoff) and 3.0 min (984 bands, 260 eV screening cutoff) on 4 vCPUs (Intel Xeon).", "G₀W₀@r²SCAN quasiparticle energies with their ground state (8 atoms, 4 k-points, 1,851 bands, 400 eV screening cutoff): 8.4 min on 16 vCPUs (Intel Xeon).", "r²SCAN single point with band energies (8 atoms, 108 k-points, bands at 5 k-points): 7 s on 4 vCPUs (Intel Xeon).", "r²SCAN+SOC single point with band energies (8 atoms, 108 k-points, with a search for the band edges over many further k-points): 6 s on 16 vCPUs (AMD EPYC).", "Together these used 2.6 vCPU-hours."]}}